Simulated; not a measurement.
{"formula": "Sr5Al2As6", "space_group": "Pbam", "property": "Bader charges", "method": {"name": "r²SCAN+rVV10, with Bader's analysis of the density", "program": "our DFT code", "known_error": "In our tests on over 100 crystals, our DFT code's and VASP's mean charges of an element differed by 0.01 e in the median, and by about 0.3 e at most, in perchlorates, where our DFT code's match a calculation with all the electrons."}, "notes": ["Sites are numbered by element in the order of the structure's list, and are given only where an element's atoms differ by 0.05 e or more.", "A Bader charge is not an oxidation state: in a salt it's usually smaller, and in an alloy it also counts how the atoms share the space.", "Our own script averages the atoms' charges, and gives any maximum of the density on a bond between two like atoms of a non-metal or metalloid to those atoms."], "caution": "The crystal's structure or ground state is in some doubt; see the notes after the results.", "values": {"mean_charges_e": {"Sr": 1.41, "Al": 1.83, "As": -1.79}, "charges_of_unlike_sites_e": {"As1": -1.96, "As2": -1.39, "As3": -2.02}, "mean_basin_volumes_Å3": {"Sr": 19.5, "Al": 9.3, "As": 39.0}}, "structure": {"cell": {"a": 11.975, "b": 13.699, "c": 4.267}, "sites": [["Sr", "2a", 0, 0, 0], ["Sr", "4g", 0.0879, 0.2535, 0], ["Sr", "4g", 0.1747, 0.5118, 0], ["Al", "4h", 0.1741, 0.7094, 0.5], ["As", "4g", 0.1607, 0.8096, 0], ["As", "4h", 0.0097, 0.4085, 0.5], ["As", "4h", 0.1613, 0.1005, 0.5]], "relaxed_in": "r²SCAN+rVV10", "starting_structure": "a calculated one from the Alexandria database"}, "ground_state": {"method": "r²SCAN+rVV10", "program": "our DFT code", "energy_above_hull_meV_per_atom": 19, "magnetic_order": "none"}, "notes_on_the_results": {"notes": ["The remaining notes are on the crystal's structure and ground state.", "In r²SCAN+rVV10, a gap as narrow as this crystal's is often half the real one, or less."]}, "run_times": {"this_property": ["Our DFT code, r²SCAN+rVV10 single point with Bader charges (26 atoms, 56 k-points): 32 s on 16 vCPUs (AMD EPYC)."]}}